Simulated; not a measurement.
{"formula": "CoIn2Se4", "space_group": "I-42m", "property": "Bader charges", "method": {"name": "r²SCAN+rVV10, with Bader's analysis of the density", "program": "our DFT code", "known_error": "In our tests on over 100 crystals, our DFT code's and VASP's mean charges of an element differed by 0.01 e in the median, and by about 0.3 e at most, in perchlorates, where our DFT code's match a calculation with all the electrons."}, "notes": ["A Bader charge is not an oxidation state: in a salt it's usually smaller, and in an alloy it also counts how the atoms share the space.", "Our own script averages the atoms' charges, and gives any maximum of the density on a bond between two like atoms of a non-metal or metalloid to those atoms.", "The remaining notes are on the crystal's structure and ground state.", "Without a U, the gap in r²SCAN+rVV10 of a compound with moments on an open d shell can be several times too narrow.", "r²SCAN+rVV10 can choose the wrong magnetic order, or give one to a crystal that really has none."], "values": {"mean_charges_e": {"Co": 0.79, "In": 1.12, "Se": -0.76}, "mean_basin_volumes_Å3": {"Co": 14.5, "In": 20.9, "Se": 32.6}}, "structure": {"cell": {"a": 5.773, "c": 11.208}, "sites": [["Co", "2a", 0, 0, 0], ["In", "4d", 0, 0.5, 0.25], ["Se", "8i", 0.2429, 0.2429, 0.3937]], "relaxed_in": "r²SCAN+rVV10", "starting_structure": "a calculated one from the Open Quantum Materials Database"}, "ground_state": {"method": "r²SCAN+rVV10", "program": "our DFT code", "energy_above_hull_meV_per_atom": 0, "magnetic_order": "antiferromagnetic"}, "run_times": {"this_property": ["Our DFT code, r²SCAN+rVV10 single point with Bader charges (14 atoms, 128 k-points, spin-polarised): 63 s on 16 vCPUs (AMD EPYC)."]}}